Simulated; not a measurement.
{"formula": "TmFeO3", "space_group": "Pnma", "property": "the electronic and static permittivities, Born charges and optical vibrations at Γ", "method": {"name": "the dielectric response, starting from the crystal as relaxed in revPBE+D3", "program": "our DFT code", "run_in": "revPBE+D3", "as_run": ["Our DFT code calculated the response to a field and the vibrations at Γ by perturbation theory in revPBE+D3, for the relaxed crystal, in its magnetic order."], "by_quantity": ["birefringence: revPBE+D3, of the electrons alone, at long wavelengths; in size", "refractive index: revPBE+D3, of the electrons alone, at long wavelengths"], "in_general": "Perturbation theory gives the electronic permittivity and, except in most magnets, the Born charges. Where it can't take the ground state's functional, another stands in. Harmonic vibrations give the ions' part. Against measurements, r²SCAN's electronic permittivity was typically 5% off (HSE06's 2%), at worst 31% high or 66% low, and the top frequency 3%. Across 120 crystals, r²SCAN's static permittivity was typically 4% off below 20, and 21% above. Our DFT code gives the electrons' response and force constants. A repeat uses VASP. Our own scripts take slopes where runs give only forces or Berry phases, impose symmetry and sum rules, find the modes, and apply Gonze and Lee's formulas.", "caveats": ["In our tests r²SCAN's ε∞ was 7% above measurement in GaAs, but 29% in Cu₂O, whose band edge has d states.", "Our PAW files hold the 4f electrons of Tm in the core, as those of a trivalent ion, so its 4f moments and levels are left out unless a method treats that shell by name."]}, "notes": ["Our DFT code calculated the response to a field and the vibrations at Γ by perturbation theory in revPBE+D3, for the relaxed crystal, in its magnetic order."], "caution": "Some of these results are doubtful; see the notes after them.", "structure": {"cell": {"a": 5.596, "b": 7.56, "c": 5.193}, "sites": [["Tm", "4c", 0.0759, 0.25, 0.4771], ["Fe", "4a", 0, 0, 0], ["O", "4c", 0.4549, 0.25, 0.6225], ["O", "8d", 0.1916, 0.5618, 0.6886]], "relaxed_in": "revPBE+D3", "starting_structure": "a measured one from the Crystallography Open Database"}, "values": {"electronic_permittivity": 11.57, "static_permittivity": 46.9, "refractive_index": 3.401, "birefringence": 0.233, "lowest_optical_vibration_at_Γ_in_cm⁻¹": 62, "highest_vibration_at_Γ_without_the_longitudinal_shift_in_cm⁻¹": 565, "highest_vibration_at_Γ_with_the_longitudinal_shift_in_cm⁻¹": 573}, "notes_on_the_results": {"notes": ["Electronic permittivity ε∞, with the ions held: 12.42 along a, 11.45 along b and 10.83 along c, with a mean of 11.57. Well below the gap and above the vibrations, the mean gives a refractive index of 3.401, and the birefringence is 0.233. In revPBE+D3, whose gaps are usually too narrow, the least direct gap is only 0.61 eV, so the index and the figures that follow from it may be too large. In our tests r²SCAN's ε∞ was 7% above measurement in GaAs, but 29% in Cu₂O, whose band edge has d states.", "Born charges in e, as means over directions: Tm +3.83 (principal values +3.56, +3.67 and +4.26), Fe +5.00, O1 −2.94 (principal values −3.79, −2.95 and −2.10), O2 −2.94 (principal values −3.99, −2.54 and −2.30).", "Static permittivity, with the ions free and the cell held: 46.6 along a, 53.5 along b and 40.7 along c, with a mean of 46.9. Of the 35.3 that the ions add to the mean, 6.80 comes from the vibration at 134 cm⁻¹ (kinetic energy 64% O, 26% Tm and 10% Fe), 5.48 from that at 215 cm⁻¹ (65% O and 25% Fe) and 5.30 from that at 210 cm⁻¹ (63% Fe and 34% O). The lowest vibration that adds 0.1 or more is at 96 cm⁻¹ (76% Tm and 21% Fe), and adds 0.21. The polar vibrations' mean frequency, weighted by what each adds and taken over inverse squares, is 190 cm⁻¹.", "Optical vibrations at Γ, without the longitudinal shift, run from 62 to 565 cm⁻¹, and number 57. The lowest one's kinetic energy is 75% Tm and 16% O, and the highest one's 100% O. With the field that a long polar wave brings, the highest frequency in any direction is 573 cm⁻¹, and that vibration's kinetic energy is 89% O."], "on_the_method": {"caveats": ["In revPBE+D3, whose gaps are usually too narrow, the least direct gap is only 0.61 eV, so the index and the figures that follow from it may be too large."]}}, "run_times": {"this_calculation": ["Our DFT code, revPBE+D3 DFPT Γ-point phonons, permittivity and Born charges with their ground state (20 atoms, 180 k-points, 960-point k-mesh for the field's response in a reduced basis, spin-polarised): 38 min on 16 vCPUs (AMD EPYC)."]}}